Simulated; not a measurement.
{"formula": "BaAgF4", "space_group": "I4/mcm", "property": "phonon spectrum", "method": {"name": "harmonic phonons by finite displacements in r²SCAN", "program": "The DFT code for the forces and phonopy 4.13 for the interpolation, with our own scripts for the force constants and sums", "known_error": "In our tests of r²SCAN on magnetic insulators, mostly with a U, the highest optical frequency at Γ, without any longitudinal shift, was typically 1% from the measured one and at worst 35% (17 crystals), and the entropy, which lacks the spins' part, up to 22% too low (4)."}, "notes": ["The force constants are from frozen waves at 4 distinct wavevectors, on a superlattice that is at least 12 Å across.", "The LO–TO splitting is from Born charges and ε∞ found by perturbation theory with PBEsol+U, on the crystal as relaxed in PBEsol+U, with a U of 5 eV on Ag, so the longitudinal modes and the highest frequency are less sure than the rest.", "The optical frequencies at Γ are without the shift of the longitudinal modes.", "The sums over the modes are given whether or not the crystal survives to each temperature, and leave out anharmonicity, thermal expansion and the spins' part.", "An instability between the calculated wavevectors could be missed, as could a weak one to a uniform strain.", "The Debye temperature is that of a Debye spectrum with the same mean frequency, and can lie far from the usual one, which rests on the sound waves.", "The dispersion's lines are in the reciprocal axes of the conventional cell, and run from Γ up to the wave that doubles the primitive cell. A point with * is interpolated, which is least sure for the lowest branches, and can make a real mode imaginary. At ζ = 0 the longitudinal modes have their shift for that direction.", "Wavevectors q are in the reciprocal axes of the conventional cell.", "The remaining notes are on the crystal's structure and ground state.", "r²SCAN can choose the wrong magnetic order, or give one to a crystal that really has none."], "caution": "The crystal's structure or ground state is in some doubt; see the notes after the results.", "structure": {"cell": {"a": 6.078, "c": 11.474}, "sites": [["Ag", "4d", 0, 0.5, 0], ["Ba", "4a", 0, 0, 0.25], ["F", "16l", 0.1766, 0.6766, 0.125]], "relaxed_in": "r²SCAN", "starting_structure": "a calculated one, made by putting other elements into a structure from the Materials Project or the Crystallography Open Database and relaxing it with the learned potential PET-OMat"}, "values": {"has_imaginary_modes": false, "highest_frequency_cm-1": 476, "optical_frequencies_at_gamma_cm-1": [48, 48, 64, 64, 78, 87, 105, 105, 128, 136, 136, 149, 168, 176, 186, 186, 187, 188, 200, 207, 207, 224, 240, 240, 285, 320, 320, 395, 395, 404, 404, 435, 436], "highest_longitudinal_frequency_at_gamma_cm-1": 470, "frequencies_at_zone_boundary_cm-1": {"q = (1/2, 1/2, 0)": [32, 37, 50, 55, 60, 67, 73, 76, 79, 92, 97, 109, 134, 139, 155, 177, 179, 189, 194, 195, 203, 212, 216, 221, 224, 230, 239, 266, 304, 361, 399, 400, 408, 427, 429, 444], "q = (0, 0, 1)": [46, 46, 54, 54, 68, 72, 72, 73, 73, 94, 105, 117, 119, 119, 154, 164, 187, 187, 192, 199, 199, 200, 213, 213, 230, 238, 238, 285, 311, 311, 411, 412, 412, 422, 432, 476], "q = (1/2, 0, 1/2)": [47, 47, 55, 55, 67, 67, 73, 73, 97, 97, 106, 106, 128, 128, 157, 157, 175, 175, 196, 196, 206, 206, 212, 212, 229, 229, 266, 266, 327, 327, 398, 398, 426, 426, 438, 438]}, "dispersion_cm-1": {"(ζ, 0, 0)": {"ζ = 0": [0, 0, 0, 48, 48, 64, 72, 78, 87, 105, 115, 128, 136, 136, 149, 168, 176, 186, 187, 188, 191, 200, 207, 207, 224, 240, 285, 287, 320, 320, 395, 395, 404, 435, 436, 448], "ζ = 1/2*": [43, 47, 57, 58, 63, 67, 70, 76, 96, 100, 104, 111, 121, 128, 151, 167, 168, 178, 194, 200, 205, 205, 210, 217, 222, 239, 251, 282, 313, 331, 402, 404, 423, 427, 435, 436], "ζ = 1": [46, 46, 54, 54, 68, 72, 72, 73, 73, 94, 105, 117, 119, 119, 154, 164, 187, 187, 192, 199, 199, 200, 213, 213, 230, 238, 238, 285, 311, 311, 411, 412, 412, 422, 432, 476]}, "(ζ, ζ, 0)": {"ζ = 0": [0, 0, 0, 48, 48, 64, 72, 78, 87, 105, 115, 128, 136, 136, 149, 168, 176, 186, 187, 188, 191, 200, 207, 207, 224, 240, 285, 287, 320, 320, 395, 395, 404, 435, 436, 448], "ζ = 1/4*": [31, 34, 48, 55, 58, 61, 76, 78, 88, 94, 106, 116, 129, 137, 149, 170, 179, 181, 188, 195, 202, 203, 209, 215, 220, 240, 262, 279, 310, 345, 397, 402, 402, 432, 433, 446], "ζ = 1/2": [32, 37, 50, 55, 60, 67, 73, 76, 79, 92, 97, 109, 134, 139, 155, 177, 179, 189, 194, 195, 203, 212, 216, 221, 224, 230, 239, 266, 304, 361, 399, 400, 408, 427, 429, 444]}, "(0, 0, ζ)": {"ζ = 0": [0, 0, 0, 48, 48, 64, 64, 78, 87, 105, 105, 132, 136, 136, 168, 176, 185, 186, 186, 187, 188, 200, 207, 207, 224, 240, 240, 285, 320, 320, 395, 404, 404, 435, 436, 470], "ζ = 1/2*": [27, 27, 55, 55, 62, 62, 63, 73, 91, 94, 94, 128, 128, 132, 162, 165, 187, 187, 191, 192, 192, 200, 211, 211, 227, 238, 238, 285, 314, 314, 400, 409, 409, 431, 434, 473], "ζ = 1": [46, 46, 54, 54, 68, 72, 72, 73, 73, 94, 105, 117, 119, 119, 154, 164, 187, 187, 192, 199, 199, 200, 213, 213, 230, 238, 238, 285, 311, 311, 411, 412, 412, 422, 432, 476]}}, "density_of_states": {"bin_width_cm-1": 25, "percent_of_modes": [0, 6, 13, 10, 5, 5, 6, 11, 12, 5, 3, 1, 3, 2, 0, 2, 6, 8, 1, 0]}, "mean_frequency_cm-1": 200, "mean_frequency_by_element_cm-1": {"Ag": 143, "Ba": 107, "F": 237}, "debye_temperature_of_the_mean_frequency_K": 383, "widest_gap_cm-1": 34, "branch_groups": [{"branches": 28, "range_cm-1": [0, 287], "kinetic_energy_percent": {"F": 60, "Ba": 21, "Ag": 18}}, {"branches": 2, "range_cm-1": [304, 361], "kinetic_energy_percent": {"F": 99}}, {"branches": 6, "range_cm-1": [395, 476], "kinetic_energy_percent": {"F": 85, "Ag": 15}}], "zero_point_energy_meV_per_atom": 37.1, "vibrational_free_energy_meV_per_atom": {"50 K": 36, "100 K": 32, "200 K": 13, "298 K": -16, "600 K": -147, "1000 K": -380}, "vibrational_entropy_J_per_K_mol_atoms": {"50 K": 4.6, "100 K": 12.0, "200 K": 24.1, "298 K": 32.7, "600 K": 49.3, "1000 K": 61.8}, "isochoric_heat_capacity_J_per_K_mol_atoms": {"50 K": 7.4, "100 K": 14.2, "200 K": 20.4, "298 K": 22.6, "600 K": 24.3, "1000 K": 24.7}, "isochoric_specific_heat_at_298_K_J_per_g_K": 0.422, "mean_on_site_force_constant_N_per_m": {"Ag": 227, "Ba": 117, "F": 79}, "rms_displacement_along_one_axis_at_298_K_Å": {"Ag": 0.117, "Ba": 0.107, "F": 0.164}, "rms_displacement_along_one_axis_at_0_K_Å": {"Ag": 0.043, "Ba": 0.039, "F": 0.075}, "rms_displacement_by_axis_at_298_K_Å": {"Ag": {"c": 0.096, "perpendicular to c": 0.125}, "Ba": {"c": 0.116, "perpendicular to c": 0.102}, "F": {"c": 0.17, "perpendicular to c": 0.161}}}, "ground_state": {"method": "r²SCAN", "program": "dft", "energy_above_hull_meV_per_atom": 0, "magnetic_order": "antiferromagnetic"}, "notes_on_the_results": {"notes": ["The zone's boundary is listed only where a wave doubles the cell. The softest mode there has 69% of its kinetic energy on F and 31% on Ba. F moves furthest.", "The forces are those of its calculated antiferromagnetic order at 0 K.", "The remaining notes are on the crystal's structure and ground state.", "Without a U, the gap in r²SCAN of a compound with moments on an open d shell can be several times too narrow."]}, "run_times": {"this_property": ["r²SCAN single point, 28 runs (spin-polarised): from 15 s (24 atoms, 64 k-points) to 67 s (48 atoms, 32 k-points) on 16 vCPUs (AMD EPYC), summing to 17 min.", "PBEsol+U single point, 5 runs (24 atoms, spin-polarised): from 16 s (18 k-points, light settings) to 38 s (100 k-points) on 4 vCPUs (AMD EPYC), summing to 2.0 min.", "PBEsol+U search for the lowest filling of the orbitals, 2 runs (24 atoms, 8 k-points, spin-polarised, light settings): 14 to 21 s each on 4 vCPUs (AMD EPYC).", "PBEsol+U relaxation (24 atoms, 32 k-points, spin-polarised, 5 steps): 15 s on 16 vCPUs (AMD EPYC).", "PBEsol+U single point with band energies, 2 runs (24 atoms, 100 k-points, spin-polarised): 17 s (bands at 25 k-points) and 19 s (bands at 28 k-points) on 16 vCPUs (AMD EPYC).", "PBEsol+U DFPT permittivity and Born charges with their ground state (24 atoms, 75 k-points, further k-points of its own for the field's response, spin-polarised): 44 s on 16 vCPUs (AMD EPYC).", "phonopy, phonon spectrum and thermal properties from given force constants (12 atoms): 4 s on 4 vCPUs (AMD EPYC).", "phonopy, phonon density of states from given force constants (12 atoms): 3 s on 4 vCPUs (AMD EPYC).", "phonopy, phonon dispersion from given force constants (12 atoms): 3 s on 4 vCPUs (AMD EPYC).", "Together these used 5.0 vCPU-hours."]}}